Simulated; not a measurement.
{"formula": "Na2AmCl6", "space_group": "P4_2/mnm", "property": "magnetic ground state among collinear orders", "method": {"name": "r²SCAN+rVV10", "program": "dft", "known_error": "On compounds of Ce, Yb and the actinides in our tests, it told rightly whether a magnet has a net moment or is an antiferromagnet in 29 of 41, and gave moments to 30 of 43 that have no magnetic order."}, "notes": ["The moments are spins alone, and a site's is that within a sphere whose radius is about 0.4 of its atom's shortest bond.", "A label such as Cl1 counts that element's sites, in the structure's order.", "The values with spin–orbit coupling rest on a further run, with no atom moved and the spins started along c. All the others leave it out.", "Nearly all the compounds of Am from which the hull is built are copies of like elements' compounds, so a missing competing phase is likelier than usual.", "A partly filled 5f shell has several states in r²SCAN, and a calculation can end in one that is up to 0.1 eV per atom above the lowest, with another gap and another ranking of the magnetic orders. In our tests against measurement, r²SCAN bound trivalent americium too weakly, by about 0.8 eV for each Am atom, and tetravalent by 0.4. So it can make americium divalent where it really isn't.", "The moments on americium are the spins alone, without the orbital moment, which opposes the spin and is usually as large or larger. The real moments on americium, and their order, may be quite different, or they may vanish.", "r²SCAN puts the filled 5f levels of americium too high and the empty ones too low, so the real gap may be much wider than r²SCAN's, as it was by 1.5 to 2 eV in our tests of three dioxides.", "With spin–orbit coupling a gap in r²SCAN+rVV10 is usually too narrow, so it needn't be nearer the real one than the gap without."], "caution": "Some of these results are doubtful; see the notes after them.", "structure": {"cell": {"a": 6.281, "c": 12.454}, "sites": [["Na", "4e", 0, 0, 0.3332], ["Am", "2a", 0, 0, 0], ["Cl", "4f", 0.2912, 0.2912, 0], ["Cl", "8j", 0.3083, 0.3083, 0.3406]], "relaxed_in": "r²SCAN+rVV10", "starting_structure": "a guess, made by putting other elements into another crystal's structure, with its cell estimated from like compounds, by learned potentials and a fit to DFT's volumes"}, "values": {"magnetic_order": "antiferromagnetic", "kind_of_order_is_decided_in_this_method": true, "net_moment_μB_per_formula_unit": 0.0, "site_moments_μB": {"Am": [5.1, -5.1], "Cl1": [0.07, -0.07], "Cl2": [0.06, -0.06]}, "with_spin_orbit": {"sizes_of_spin_moments_μB": {"Am": 4.87}}, "without_it_on_the_same_k_points": {"sizes_of_spin_moments_μB": {"Am": 5.1}}, "list_of_orders": [{"order": "the ground state's order (spins opposed in half of the Am–Am pairs at 6.28 Å and half at 7.65 Å)", "energy_meV_per_magnetic_atom": -1.2}, {"order": "parallel spins", "energy_meV_per_magnetic_atom": 0}, {"order": "spins opposed in all of the Am–Am pairs at 6.28 Å and half at 7.65 Å", "energy_meV_per_magnetic_atom": 0.2}, {"order": "spins opposed in none of the Am–Am pairs at 6.28 Å and half at 7.65 Å", "energy_meV_per_magnetic_atom": 0.9}]}, "ground_state": {"method": "r²SCAN+rVV10", "program": "dft", "energy_above_hull_meV_per_atom": 37}, "notes_on_the_results": {"notes": ["By their coarse meshes of k-points, the list's energies can be several meV off.", "Spins are opposed in half of the Am–Am pairs at 6.28 Å and in half at 7.65 Å. The spins form (100) layers 3.1 Å apart, two up and two down. With its spins parallel, the net moment is 5.00 μB per formula unit, which counts the spin outside the spheres too.", "This is the lowest state found from five collinear starts. The list's distances and energies, per Am, are from rougher runs with fewer k-points, on the structure relaxed from parallel spins. With the full k-points, and relaxed only where that promised a gain, this state lies 1.2 meV per Am below parallel spins. Relaxing this order promised next to no gain, so its structure is the one to which the parallel start relaxed. The list leaves out further states, from +1.9 up.", "The ground state's band edges weren't searched for again with spin–orbit coupling, so its gap with that may be too wide."]}}